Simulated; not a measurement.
{"formula": "CaYAlO4", "space_group": "I4mm", "property": "infrared spectrum", "method": {"name": "r²SCAN, from the harmonic vibrations at Γ and the Born charges", "program": "dft", "known_error": "In our tests of r²SCAN on 200 measured infrared and Raman lines of 41 crystals, half of the frequencies were within 1.6% and nine in ten within 7%, soft ones worst, but no intensity was compared with a measurement."}, "notes": ["By symmetry, the optical modes are B1, seen in Raman spectra alone; and 5A1 + 6E, seen in both Raman and infrared spectra.", "Only a few kinds of bond are examined in naming a mode's motion, so it may also stretch others.", "The lines are at their harmonic, transverse frequencies. Stability away from Γ wasn't calculated. Intensities are areas, averaged over directions and for a mole of the formula as it's written. A relative one has the largest as 100, and is null where symmetry forbids the line. Brackets give the direction of the field that is absorbed. Only the main shares of the kinetic energy are given.", "The remaining notes are on the crystal's structure and ground state.", "The gap in r²SCAN is typically 20 to 30% too narrow, by our tests."], "values": {"infrared_active_lines": 11, "strongest_line_cm-1": 366, "its_intensity_km_per_mol": 1556, "total_intensity_km_per_mol": 5699, "highest_polar_longitudinal_frequency_cm-1": 867, "lines": [{"frequency_cm-1": 128, "symmetry": "E (⊥ c)", "relative_intensity": 33, "raman_active": true, "kinetic_energy": "Y 53%, O 27%, Ca 17%"}, {"frequency_cm-1": 181, "symmetry": "E (⊥ c)", "relative_intensity": 77, "raman_active": true, "kinetic_energy": "Ca 60%, O 38%"}, {"frequency_cm-1": 285, "symmetry": "A1 (∥ c)", "relative_intensity": 33, "raman_active": true, "kinetic_energy": "O 37%, Y 25%, Al 24%"}, {"frequency_cm-1": 303, "symmetry": "E (⊥ c)", "relative_intensity": 2, "raman_active": true, "kinetic_energy": "O 84%"}, {"frequency_cm-1": 312, "symmetry": "E (⊥ c)", "relative_intensity": 0, "raman_active": true, "kinetic_energy": "O 92%"}, {"frequency_cm-1": 332, "symmetry": "A1 (∥ c)", "relative_intensity": 0, "raman_active": true, "kinetic_energy": "Ca 63%, Y 33%"}, {"frequency_cm-1": 341, "symmetry": "B1", "relative_intensity": null, "raman_active": true, "kinetic_energy": "O 100%"}, {"frequency_cm-1": 366, "symmetry": "A1 (∥ c)", "relative_intensity": 100, "raman_active": true, "kinetic_energy": "Al 56%, O 41%", "motion": "stretches Al–O"}, {"frequency_cm-1": 472, "symmetry": "E (⊥ c)", "relative_intensity": 73, "raman_active": true, "kinetic_energy": "Al 50%, O 49%"}, {"frequency_cm-1": 552, "symmetry": "A1 (∥ c)", "relative_intensity": 2, "raman_active": true, "kinetic_energy": "O 97%", "motion": "stretches Al–O"}, {"frequency_cm-1": 616, "symmetry": "A1 (∥ c)", "relative_intensity": 2, "raman_active": true, "kinetic_energy": "O 94%"}, {"frequency_cm-1": 810, "symmetry": "E (⊥ c)", "relative_intensity": 43, "raman_active": true, "kinetic_energy": "O 81%, Al 19%", "motion": "stretches Al–O"}]}, "structure": {"cell": {"a": 3.639, "c": 11.803}, "sites": [["Ca", "2a", 0, 0, 0], ["Y", "2a", 0, 0, 0.2847], ["Al", "2a", 0, 0, 0.6378], ["O", "2a", 0, 0, 0.4735], ["O", "2a", 0, 0, 0.8108], ["O", "4b", 0, 0.5, 0.1487]], "relaxed_in": "r²SCAN", "starting_structure": "a calculated one from the Materials Project"}, "ground_state": {"method": "r²SCAN", "program": "dft", "energy_above_hull_meV_per_atom": 16, "magnetic_order": "none"}, "notes_on_the_results": {"notes": ["The Born charges, as means over directions and each element's atoms, are 2.46 for Ca, 3.71 for Y, 2.94 for Al and −2.28 for O. A line's dipole needn't follow from the mean Born charges, since their principal values run from −3.10 to −1.92 for O."]}, "run_times": {"this_property": ["r²SCAN DFPT Γ-point phonons, permittivity and Born charges with their ground state (7 atoms, 147 k-points, further k-points of its own for the field's response): 22 s on 4 vCPUs (AMD EPYC)."]}}